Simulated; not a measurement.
{"formula": "Ti6Ni5Zn", "space_group": "C2/m", "property": "orbital make-up of the electronic states", "method": {"name": "r²SCAN, with Löwdin's projections of the states", "program": "our DFT code", "known_error": "In our tests on 61 crystals, our DFT code and VASP agreed within 0.05 eV on a centre and 1 point on a share nine times in ten, but another choice of orbitals often changes a share by 10 to 60% of itself, and typically moves a centre by 0.1 eV, or by 0.3 for an early metal's d and 0.7 for a metal's p."}, "notes": ["Our DFT code projects the states on free atoms' orbitals, made orthogonal by Löwdin's method, and our own script averages over energy, so counts and shares are approximate.", "A shell's centre is the mean energy of the middle 80% of its filled states, over all its element's atoms, and its marks are the means around their 10% and 90% points. Its count includes its share of the bonds, so a formally empty shell has one too.", "In our tests against measurement (in arXiv:1505.05245 and arXiv:2007.11150), r²SCAN put the d states of Zn and Cd 1.6 to 3.2 eV too high.", "Energies are from the Fermi level, and states are counted down to −12 eV, or −17 for Ti 3d and Zn 3d. A shell may have gaps between its marks, so its centre is a mean and needn't be a level. Weight in a distant band can pull a mark far out, and the centre too.", "Densities of states are of both spins, and are converged to about 5%, except beside narrow peaks and in dips. Those at the Fermi level are averaged over about 0.1 eV, so beside a steep edge they take in its tail.", "The rest of the states lies in shells that aren't named, such as most elements' outer s, or in no orbital, as between the atoms. Most metals' empty p shells aren't projected on, so their neighbours' counts and shares take in part of that weight.", "The remaining notes are on the crystal's structure and ground state.", "r²SCAN can give a metal moments that are too large, or that the real one lacks, and can choose the wrong order."], "caution": "The crystal's structure or ground state is in some doubt; see the notes after the results.", "structure": {"cell": {"a": 13.246, "b": 5.945, "c": 4.398, "beta": 108.4}, "sites": [["Ti", "4g", 0, 0.2435, 0], ["Ti", "8j", 0.1751, 0.2469, 0.6399], ["Ni", "2c", 0, 0, 0.5], ["Ni", "4i", 0.1605, 0, 0.0829], ["Ni", "4i", 0.3449, 0, 0.9179], ["Zn", "2d", 0, 0.5, 0.5]], "relaxed_in": "r²SCAN", "starting_structure": "a calculated one from the Alexandria database"}, "values": {"filled_shells": {"Ti 3d": {"electrons_per_atom": 3.0, "centre_eV": -1.99, "lower_mark_eV": -4.0, "upper_mark_eV": -0.3}, "Ni 3d": {"electrons_per_atom": 8.8, "centre_eV": -2.46, "lower_mark_eV": -3.5, "upper_mark_eV": -1.2}, "Zn 3d": {"electrons_per_atom": 9.9, "centre_eV": -7.47, "lower_mark_eV": -7.5, "upper_mark_eV": -7.4}}, "states_at_the_fermi_level_per_eV_per_atom": 0.74, "mean_states_per_eV_per_atom_in_ranges_from_the_fermi_level": {"−1.5 to 0 eV": 0.84, "−0.3 to 0 eV": 0.83, "0 to 0.3 eV": 0.75, "0 to 1.5 eV": 1.06}, "shares_at_the_fermi_level_percent": {"Ti 3d": 61, "Ni 3d": 23, "the rest": 16}, "states_at_the_fermi_level_per_eV_per_atom_of_its_element": {"Ti 3d": 0.9, "Ni 3d": 0.42, "Zn 3d": 0.02}}, "ground_state": {"method": "r²SCAN", "program": "our DFT code", "energy_above_hull_meV_per_atom": 47, "magnetic_order": "ferromagnetic", "kind_of_order_is_decided_in_this_method": false}, "notes_on_the_results": {"notes": ["Within 1.5 eV of the Fermi level the density of states, per eV and atom and averaged over about 0.1 eV, is highest (1.27) at +0.85 eV. Within 1.5 eV of the Fermi level it is lowest (0.64) at −1.30 eV.", "The remaining notes are on the crystal's structure and ground state.", "The crystal's relaxation began in space group Immm with 12 atoms in the primitive cell, and didn't keep that symmetry.", "The magnetic order is undecided, since the lowest states are too close to rank with confidence."]}, "run_times": {"this_property": ["Our DFT code, r²SCAN single point with density of states (24 atoms, 245 k-points, 1,152-point k-mesh for the density of states, spin-polarised): 14 min on 16 vCPUs (Intel Xeon)."]}}